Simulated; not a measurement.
{"what": "Modifying a surface, as before an etch: added H, on bare Ag(100)", "coverage": "16 H atoms in the cell, which is 12.0 per nm², or 1 for each (1×1) cell of the unreconstructed face", "series": "The coverage changes, through 1, 4, 8, 12, 16, 24 and 32 in the cell.", "method": "Plane-wave PAW DFT in our DFT code, with a smooth cutoff centred on 570 eV, a Γ-centred 3×3 mesh, a dipole correction, and Gaussian smearing of 0.2 eV, extrapolated to zero. Slabs and gases were relaxed in r²SCAN+rVV10. RPBE and rev-vdW-DF2 are single points on the r²SCAN+rVV10 structures and lattice, and of those only rev-vdW-DF2 has dispersion. The cell keeps the untreated lattice, so a modified layer can be strained. Energies have no zero-point, thermal or spin–orbit terms, and none is a barrier. Each slab's energy had a search for lower electronic states, spin-polarised ones included. Each gas is the lowest of a few shapes, in each functional's own lowest spin, which needn't be the measured ground state.", "starting_surface": "Ag₈₀, over 132.9 Å². The slab was cut from the bulk crystal, with 5 atomic layers. The lowest 2 are held at the bulk's places.", "search": "Basin hopping with short anneals, on the learned potentials PET-MAD-XS and PET-MAD-S (1.6), which have no spin, tried 36,333 structures, with the added atoms on the surface, in its bonds and beneath it. The lowest structures on like materials, at a lower coverage (repeated at other sites) and with other added elements were also tried here, first on a learned potential. The surface's own atoms could move, but none was added or lost. A structure didn't count if a molecule had come off (but for a hydride that hydrogen bonds hold), if two like added atoms had bonded, if one lay among the held atoms, or if it stood over 6 Å above the starting top. DFT calculated 15 of them and relaxed 5, with PET-MAD-S choosing the optimiser's steps. DFT ranked them without spin, apart from the few that had a search for lower states. The lowest in this cell needn't be the real surface's form, nor one that it can reach.", "known_errors": "This kind's check against measurements passed for structures, and missed for energies and levels. In r²SCAN+rVV10, 25 bond lengths of adatoms on metals, Si and Ge were off by a mean 1.3% (0.03 Å), and the commonest site was right in all 30 layers, though for I on Ni(100) the lowest structure was a rebuilt one, and not the measured overlayer. It overbound H, O, Cl and I on metals by a mean 12% of the bond to the free atom (0.41 eV in 14 cases, against a mark of 8%), and by 28% in the four with a halogen. On those 14, rev-vdW-DF2 erred by 12% and RPBE by 5%. They take the lowest calculated coverage, which can be below the measured one. In r²SCAN+rVV10, eight changes of a work function, ionisation energy or electron affinity were off by a mean 38% (0.51 eV, against a mark of 25%), and 11 of 12 measured signs were right. The largest error was 87% (2.6 eV), for O on diamond, where the search found a rebuilt layer that the real surface needn't have. Against nine measured enthalpies of reactions among main-group gases, the bare electronic energies were off by a mean 2% (0.16 eV) in r²SCAN+rVV10, 8% in RPBE, 5% in rev-vdW-DF2 and 2% in HSE06. Against four of tungsten's fluorides, which also lack spin–orbit coupling, r²SCAN+rVV10 overbound by a mean 7% (0.9 eV). Removal energies haven't been checked against measurements, and aren't etch rates. They can jump by several eV between coverages, with how well the hole heals. Of about 1,600 whose remaining atoms another calculation also reached, a fifth were over 10% lower with the rest in its lowest known form. RPBE's removal energies can be far below the others'. In one test each on Si, TiN and HfO₂, relaxing the slabs in RPBE at its own volume raised them by 1, 5 and 19% (up to 0.65 eV), which closed under a fifth of that difference. A second search, twice as hard and from another seed, ended over 0.05 eV a cell above or below the first in 3 of 78 plain overlayers, and in 33 of 76 rebuilt layers. Those 33 differed by a median 3% of the mean reaction energy (0.04 eV), and four by over 10%. On the same structures and one k-point, VASP differed from our DFT code by a mean 0.7% in both 173 reaction energies (0.01 eV) and 100 removal energies (0.03 eV). Lower structures can still have been missed. A rebuilt layer's shift of levels depends on the structure that its search ended in, which all the methods share. In 76 such layers a second search moved it by a mean 22% (0.24 eV) in r²SCAN+rVV10, and by up to 2 eV, with a change of sign. It moved 78 plain overlayers' shifts by a mean 4%, and seven of those by 0.05 to 0.5 eV.", "lowest_structure_in_r²SCAN+rVV10": "Back bonds broken in the cell: 22. Added atoms that lie beneath a neighbour: 0. Atoms other than H, N, O, S and halogens that lie over 1.2 Å from the starting places that they best match: 8 Ag (up to 1.5 Å). With so many moved, another matching of the atoms could give far fewer broken and new bonds. New bonds among the surface's own atoms: 8 Ag–Ag. A structure with no broken back bond, and no added atom beneath a neighbour, is within 0.01 eV for each added atom, which is too near to rank.", "reaction_energies_eV (negative is downhill)": [{"reaction": "1/2 H₂(g) → H(surface)", "mean_from_the_starting_surface": {"r²SCAN+rVV10": 0.18, "RPBE": 0.38, "rev-vdW-DF2": 0.27}, "methods_on_its_sign": "they agree", "mean_from_12_to_16_in_the_cell": {"r²SCAN+rVV10": 0.19, "RPBE": 0.42, "rev-vdW-DF2": 0.29}}, {"reaction": "H(g) → H(surface)", "mean_from_the_starting_surface": {"r²SCAN+rVV10": -2.15, "RPBE": -1.91, "rev-vdW-DF2": -2.16}, "methods_on_its_sign": "they agree"}], "taking_off_an_atom": {"about": "The energy to take one atom of the surface into the gas, alone or with ligands from within 5 Å. PET-MAD-S ranked up to 12 unlike atoms that have enough within that reach, mostly with only their own and the nearest others, and DFT relaxed what the easiest of those left behind. That had no further search, so each value is an upper bound on its reaction's energy in this cell. A lone atom was taken from a modified site. Bonds and moves are net changes, since a like atom can drop into the hole. Only these products were tried.", "from_this_surface": [{"leaves_as": "Ag(g)", "its_unpaired_electrons_in_r²SCAN+rVV10": 1, "energy_eV": {"r²SCAN+rVV10": 3.29, "RPBE": 2.02, "rev-vdW-DF2": 2.87}, "methods_on_the_sign": "they agree", "bonds_cut": {"Ag–Ag": 6, "Ag–H": 3}, "net_bonds_gained_by_the_rest": {"Ag–H": 4, "Ag–Ag": -1}, "atoms_tried": 12, "largest_move_of_the_rest_Å": 1.57}, {"leaves_as": "AgH(g)", "its_unpaired_electrons_in_r²SCAN+rVV10": 0, "energy_eV": {"r²SCAN+rVV10": 2.75, "RPBE": 1.6, "rev-vdW-DF2": 2.28}, "methods_on_the_sign": "they agree", "bonds_cut": {"Ag–Ag": 6, "Ag–H": 4}, "net_bonds_gained_by_the_rest": {"Ag–H": 2, "Ag–Ag": 6}, "its_ligands": "It had 1 of its 1 ligand already.", "atoms_tried": 12, "largest_move_of_the_rest_Å": 1.53}], "from_the_starting_surface": [{"leaves_as": "Ag(g)", "its_unpaired_electrons_in_r²SCAN+rVV10": 1, "energy_eV": {"r²SCAN+rVV10": 3.69, "RPBE": 2.36, "rev-vdW-DF2": 3.23}, "methods_on_the_sign": "they agree", "bonds_cut": {"Ag–Ag": 8}, "atoms_tried": 1, "largest_move_of_the_rest_Å": 0.04}]}, "the_modified_layer": {"about": "All in r²SCAN+rVV10, as means over each group. For the surface's own atoms, two numbers are the values before and after the modification. Bonds are judged by distance. A back bond joins two of the starting surface's atoms, other than H and terminal groups, and counts as broken once it's 25% longer or another atom has gone into it. ICOHP (more negative for a stronger covalent bond, and not a bond energy) and the bond order ICOBI come from our DFT code's own, still provisional projection, and compare only between bonds of the same elements. Bader's charges are left out where their basins are in doubt. Löwdin's depend on the projection, and show only trends.", "added_atoms": [{"atoms": "13 H, bonded to 3 Ag", "height_over_those_Å": 0.58, "Bader_charge_e": -0.25, "Löwdin_charge_e": -0.39, "H–Ag": {"length_Å": 1.901, "range_Å": [1.86, 2.0], "ICOHP_eV": -1.27, "ICOBI": 0.18}}, {"atoms": "3 H, bonded to 4 Ag", "height_over_those_Å": 0.45, "Bader_charge_e": -0.26, "Löwdin_charge_e": -0.4, "H–Ag": {"length_Å": 1.98, "range_Å": [1.92, 2.14], "ICOHP_eV": -1.01, "ICOBI": 0.14}}], "lowest_and_highest_added_atom_over_the_starting_top_Å": [0.12, 1.17], "mean_distance_to_the_nearest_like_added_atom_Å": {"H": 2.91}, "the_surface's_atoms": [{"atoms": "3 Ag, bonded to 1 H of the added atoms", "rise_Å": 0.07, "Bader_charge_e": [0.02, 0.06], "change_of_Löwdin_charge_e": 0.05, "back_bonds_an_atom": {"before": 12.0, "kept": 11.0, "broken": 1.0}, "kept_back_bonds": {"to": "Ag", "length_Å": [2.877, 2.917], "ICOHP_eV": [-0.59, -0.57], "ICOBI": [0.084, 0.084]}}, {"atoms": "16 Ag, bonded to 3 H of the added atoms", "rise_Å": 0.3, "Bader_charge_e": [-0.02, 0.23], "change_of_Löwdin_charge_e": 0.43, "back_bonds_an_atom": {"before": 8.0, "kept": 6.2, "broken": 1.8, "new": {"Ag": 1.0}}, "kept_back_bonds": {"to": "Ag", "length_Å": [2.871, 2.954], "ICOHP_eV": [-0.66, -0.47], "ICOBI": [0.106, 0.073]}}], "broken_back_bonds_in_the_cell": 22}, "levels_eV": {"work_function_before_and_after": {"r²SCAN+rVV10": [4.28, 4.64], "RPBE": [4.05, 4.41], "rev-vdW-DF2": [4.53, 4.82]}, "its_change": {"r²SCAN+rVV10": 0.37, "RPBE": 0.36, "rev-vdW-DF2": 0.29}}, "other_structures": {"others_that_r²SCAN+rVV10_relaxed_to_within_0.01_to_0.2_eV_a_cell": 2, "some_with_other_sites_or_bonds (which needn't be the next lowest)": [{"r²SCAN+rVV10_energy_above_this_one_eV_a_cell": 0.02, "added_atoms": "8 H bonded to 3 Ag; 8 H bonded to 4 Ag. Broken bonds of the surface's own: 0. New ones: 8."}]}, "structure": {"about": "Relaxed in r²SCAN+rVV10, in Cartesian Å, and without its 48 deepest atoms.", "cell": [[11.53, 0.0, 0.0], [0.0, 11.53, 0.0], [0.0, 0.0, 28.0]], "added": ["H 10.07 0.24 11.30", "H 10.06 6.03 11.28", "H 1.51 6.11 11.23", "H 1.52 0.35 11.21", "H 7.07 0.33 11.17", "H 7.14 6.12 11.17", "H 5.78 9.11 11.10", "H 5.82 3.35 11.09", "H 2.82 3.35 11.09", "H 2.82 9.11 11.07", "H 8.67 8.97 10.81", "H 4.31 6.14 10.55", "H 11.51 3.12 10.32", "H 4.31 0.40 10.29", "H 8.64 3.12 10.29", "H 0.02 8.89 10.25"], "others": ["Ag 8.65 7.10 10.64", "Ag 11.50 1.23 10.64", "Ag 11.51 7.01 10.64", "Ag 8.62 1.21 10.63", "Ag 2.84 7.28 10.59", "Ag 5.78 1.54 10.58", "Ag 5.78 7.28 10.58", "Ag 2.82 1.54 10.57", "Ag 7.18 10.08 10.27", "Ag 1.47 4.40 10.26", "Ag 1.48 10.17 10.26", "Ag 7.17 4.41 10.26", "Ag 10.07 10.10 10.25", "Ag 4.32 4.19 10.25", "Ag 4.32 9.94 10.23", "Ag 10.08 4.41 10.23", "Ag 0.01 2.86 8.20", "Ag 8.63 2.86 8.20", "Ag 0.01 8.63 8.18", "Ag 8.63 8.63 8.15", "Ag 5.77 11.53 8.13", "Ag 2.89 0.01 8.11", "Ag 2.89 5.77 8.11", "Ag 5.75 5.77 8.10", "Ag 8.63 5.76 8.08", "Ag 0.00 11.51 8.08", "Ag 8.64 11.49 8.08", "Ag 2.88 8.66 8.07", "Ag 0.01 5.75 8.07", "Ag 5.76 2.91 8.07", "Ag 5.78 8.66 8.07", "Ag 2.88 2.91 8.06"]}, "second_search": {"method": "A random sample of series was searched again, twice as hard and from another seed, with the same DFT. The rest of this record is the first search's.", "lowest_structure_in_r²SCAN+rVV10": "Back bonds broken in the cell: 20. Added atoms that lie beneath a neighbour: 0. Atoms other than H, N, O, S and halogens that lie over 1.2 Å from the starting places that they best match: 8 Ag (up to 1.5 Å). With so many moved, another matching of the atoms could give far fewer broken and new bonds. New bonds among the surface's own atoms: 5 Ag–Ag.", "mean_energy_of 1/2 H₂(g) → H(surface), eV": {"r²SCAN+rVV10": 0.18, "RPBE": 0.38, "rev-vdW-DF2": 0.27}, "change_of_the_work_function_eV": {"r²SCAN+rVV10": 0.48, "RPBE": 0.46, "rev-vdW-DF2": 0.39}}, "run_times": ["r²SCAN+rVV10 relaxation of the starting surface in our DFT code, with other functionals' single points (80 atoms): 1,541 s on 16 vCPUs (AMD EPYC).", "r²SCAN+rVV10 relaxations of a gas in our DFT code, with other functionals' single points, 4 runs (1 to 2 atoms): 29 to 164 s each on 8 vCPUs (AMD EPYC).", "relaxations with the treatment undone, on the learned potential PET-MAD-S (1.6): 21 s on 32 vCPUs (AMD EPYC 9755).", "r²SCAN+rVV10 relaxations of the surfaces that products leave behind, in our DFT code, with other functionals' single points, 2 runs (79 to 94 atoms): 731 to 7,051 s each on 32 vCPUs (AMD EPYC, Intel Xeon 6975P-C).", "basin hopping on the learned potentials PET-MAD-XS and PET-MAD-S (1.6), 4 runs (96 atoms): 2,288 to 4,596 s each on 16 vCPUs (AMD EPYC, Intel Xeon).", "r²SCAN+rVV10 relaxations of a coverage's candidates in our DFT code, with other functionals' single points, 3 runs (96 atoms): 1,826 to 6,413 s each on 32 vCPUs (AMD EPYC 9755, Intel Xeon 6975P-C).", "relaxations with a learned potential, and not DFT, 2 runs (96 atoms): 1 s each on one shared H100."]}